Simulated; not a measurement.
{"formula": "BaRhBi2", "space_group": "Cmcm", "property": "electric field gradients and quadrupole couplings", "method": {"name": "r²SCAN+rVV10", "program": "dft", "known_error": "In our tests on 74 crystals, 83 quadrupole couplings of various elements lay typically 10% from the measured ones, and within 25% four times in five, though small ones can be far off."}, "notes": ["The gradients are for atoms at rest. Vzz is the tensor's principal value of largest size. A coupling is the size of eQVzz/h, for the isotope's tabulated quadrupole moment Q (Stone, IAEA, INDC(NDS)-0833, 2021, and for Bi arXiv:2503.19488). A site's number counts its element's sites in the structure's order. The gradients are calculated with harder PAW data than usual, which can change the gradients at elements other than Bi by about a tenth.", "Spin–orbit coupling is left out, which can move the gradients at and beside Bi. In our tests it moved some heavy elements' by next to nothing, and Bi's in Bi₂Se₃ by over half."], "caution": "Some of these results are doubtful; see the notes after them.", "values": {"sites": {"Ba": {"Vzz_1e21_V_per_m2": -2.05, "asymmetry": 0.97, "isotope": "137Ba", "quadrupole_coupling_size_MHz": 11.7, "highest_NQR_line_MHz": 6.7}, "Rh": {"Vzz_1e21_V_per_m2": 1.49, "asymmetry": 0.48}, "Bi1": {"Vzz_1e21_V_per_m2": -53.9, "asymmetry": 0.97, "Vzz_axis": "along a", "isotope": "209Bi", "quadrupole_coupling_size_MHz": 550, "highest_NQR_line_MHz": 84.3}, "Bi2": {"Vzz_1e21_V_per_m2": -31.3, "asymmetry": 0.21, "Vzz_axis": "along b", "isotope": "209Bi", "quadrupole_coupling_size_MHz": 320, "highest_NQR_line_MHz": 53.1}}}, "structure": {"cell": {"a": 4.967, "b": 19.114, "c": 4.981}, "sites": [["Ba", "4c", 0, 0.1079, 0.25], ["Rh", "4c", 0, 0.3117, 0.25], ["Bi", "4c", 0, 0.4503, 0.25], ["Bi", "4c", 0, 0.7496, 0.25]], "relaxed_in": "r²SCAN+rVV10", "starting_structure": "a calculated one from the Alexandria database"}, "ground_state": {"method": "r²SCAN+rVV10", "program": "dft", "energy_above_hull_meV_per_atom": 0, "magnetic_order": "none"}, "notes_on_the_results": {"notes": ["By Löwdin's projections, Bi1's p orbital along the axis of Vzz holds 1.32 electrons, and the two across it 1.03 each on average; Bi2's p orbital along the axis of Vzz holds 1.21 electrons, and the two across it 1.02 each on average. These counts move charge from anions to cations, so they compare only between sites with like neighbours, and to about 0.03 electron. In our tests such counts followed large changes of a gradient, but not always those of about 10%.", "At Ba and Rh, a coarser mesh of k-points may change the gradient by up to a quarter, or by 0.04 × 10²¹ V/m² where it is small.", "Where the asymmetry is near 1, Vzz's sign and axis say little."]}, "run_times": {"this_property": ["r²SCAN+rVV10 single point with electric field gradients, 2 runs (8 atoms, 800 eV cutoff): 51 s (800 k-points) and 86 s (1,944 k-points) on 16 vCPUs (AMD EPYC).", "r²SCAN+rVV10 single point (8 atoms, 384 k-points): 16 s on 16 vCPUs (AMD EPYC).", "Together these used 41 vCPU-minutes."]}}